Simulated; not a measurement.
{"formula": "RbK2Gd(PO4)2", "space_group": "P-3m1", "property": "orbital make-up of the electronic states", "method": {"name": "r²SCAN, with Löwdin's projections of the states", "program": "our DFT code", "known_error": "In our tests on 61 crystals, our DFT code and VASP agreed within 0.05 eV on a centre and 1 point on a share nine times in ten, but another choice of orbitals often changes a share by 10 to 60% of itself, and typically moves a centre by 0.1 eV, or by 0.3 for an early metal's d and 0.7 for a metal's p."}, "notes": ["Our DFT code projects the states on free atoms' orbitals, made orthogonal by Löwdin's method, and our own script averages over energy, so counts and shares are approximate.", "A shell's centre is the mean energy of the middle 80% of its filled states, over all its element's atoms, and its marks are the means around their 10% and 90% points. Its count includes its share of the bonds, so a formally empty shell has one too.", "What a shell has below the lowest energy that is counted, as in the 2s bands of N, O and F, is left out, so its count can be short.", "r²SCAN puts Gd's filled 4f states about 3 eV too high, and its empty ones too low.", "Energies are from the valence-band top, and states are counted down to −12 eV, or −17 for Rb 4p and K 3p. A shell may have gaps between its marks, so its centre is a mean and needn't be a level. Weight in a distant band can pull a mark far out, and the centre too.", "The shares of the highest filled and the lowest empty state are means over any states that are degenerate with them. Those within 0.3 eV can differ, since a flatter band nearby can outweigh that state.", "The rest of the states lies in shells that aren't named, such as most elements' outer s, or in no orbital, as between the atoms. Most metals' empty p shells aren't projected on, so their neighbours' counts and shares take in part of that weight.", "The d shell of Gd is wide enough to take in part of the neighbours' states, so its weight in the filled states can be too high.", "These states are calculated without spin–orbit coupling, which would split Gd 4f and Rb 4p.", "The remaining notes are on the crystal's structure and ground state.", "The gap in r²SCAN is typically 20 to 30% too narrow, by our tests.", "r²SCAN can choose the wrong magnetic order, or give one to a crystal that really has none."], "caution": "The crystal's structure or ground state is in some doubt; see the notes after the results.", "values": {"filled_shells": {"Rb 4p": {"electrons_per_atom": 6.0, "centre_eV": -8.99, "lower_mark_eV": -9.1, "upper_mark_eV": -8.9}, "K 3p": {"electrons_per_atom": 6.0, "centre_eV": -11.74, "lower_mark_eV": -11.8, "upper_mark_eV": -11.7}, "Gd 5d": {"electrons_per_atom": 1.3, "centre_eV": -3.78, "lower_mark_eV": -7.5, "upper_mark_eV": -1.1}, "Gd 4f": {"electrons_per_atom": 7.1, "centre_eV": -2.44, "lower_mark_eV": -2.8, "upper_mark_eV": -1.8}, "P 3p": {"electrons_per_atom": 1.1, "centre_eV": -4.74, "lower_mark_eV": -5.6, "upper_mark_eV": -2.6}, "O 2p": {"electrons_per_atom": 5.1, "centre_eV": -2.46, "lower_mark_eV": -5.7, "upper_mark_eV": -0.3}}, "shares_within_0.3_eV_of_the_valence_band_top_percent": {"O 2p": 97, "Gd 4f": 1, "the rest": 2}, "shares_within_0.3_eV_of_the_conduction_band_bottom_percent": {"Gd 4f": 98, "O 2p": 1, "the rest": 1}, "shares_of_the_highest_filled_state_percent": {"O 2p": 96, "Gd 4f": 2, "the rest": 1}, "shares_of_the_lowest_empty_state_percent": {"Gd 4f": 99, "the rest": 1}, "other_spins_edge_below_the_valence_band_top_eV": 0.06, "other_spins_edge_above_the_conduction_band_bottom_eV": 0.93, "top_and_bottom_have_opposite_spins": true}, "structure": {"cell": {"a": 5.707, "c": 7.738}, "sites": [["Rb", "1a", 0, 0, 0], ["K", "2d", "1/3", "2/3", 0.2715], ["Gd", "1b", 0, 0, 0.5], ["P", "2d", "1/3", "2/3", 0.7452], ["O", "2d", "1/3", "2/3", 0.9397], ["O", "6i", 0.1866, 0.8134, 0.6722]], "relaxed_in": "r²SCAN", "starting_structure": "a calculated one from the Open Quantum Materials Database"}, "ground_state": {"method": "r²SCAN", "program": "our DFT code", "energy_above_hull_meV_per_atom": 11, "magnetic_order": "ferromagnetic", "kind_of_order_is_decided_in_this_method": false}, "notes_on_the_results": {"notes": ["The highest energy at which Rb 4p holds most of the states is −8.94 eV, and the next band begins 1.10 eV above that. The highest energy at which K 3p holds most of the states is −11.69 eV, and the next band begins 2.50 eV above that.", "The remaining notes are on the crystal's structure and ground state.", "The magnetic order is undecided, since the lowest states are too close to rank with confidence."]}, "run_times": {"this_property": ["Our DFT code, r²SCAN single point with density of states (14 atoms, 100 k-points, 847-point k-mesh for the density of states, spin-polarised): 22 s on 16 vCPUs (AMD EPYC)."]}}